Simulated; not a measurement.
{"formula": "AgIn3Se5", "space_group": "P1", "property": "electric field gradients and quadrupole couplings", "method": {"name": "r²SCAN+rVV10", "program": "dft", "known_error": "In our tests on 74 crystals, 83 quadrupole couplings of various elements lay typically 10% from the measured ones, and within 25% four times in five, though small ones can be far off."}, "notes": ["The gradients are for atoms at rest. Vzz is the tensor's principal value of largest size. A coupling is the size of eQVzz/h, for the isotope's tabulated quadrupole moment Q (Stone, IAEA, INDC(NDS)-0833, 2021). A site's number counts its element's sites in the structure's order.", "Spin–orbit coupling is left out, which can move the gradients at and beside In. In our tests it moved some heavy elements' by next to nothing, and Bi's in Bi₂Se₃ by over half.", "The remaining notes are on the crystal's structure and ground state.", "r²SCAN+rVV10 puts Cu's and Ag's filled d levels too high, so such a compound's gap is typically 0.6 to 1.1 eV too narrow, and can close."], "caution": "Some of these results are doubtful; see the notes after them.", "values": {"sites": {"Ag": {"Vzz_1e21_V_per_m2": 6.54, "asymmetry": 0.34}, "In1": {"Vzz_1e21_V_per_m2": -7.93, "asymmetry": 0.85, "Vzz_axis": "at 30° to its shortest bond (to Se)", "isotope": "115In", "quadrupole_coupling_size_MHz": 148, "highest_NQR_line_MHz": 23.2}, "In2": {"Vzz_1e21_V_per_m2": -8.51, "asymmetry": 0.77, "Vzz_axis": "at 28° to its shortest bond (to Se)", "isotope": "115In", "quadrupole_coupling_size_MHz": 159, "highest_NQR_line_MHz": 25.1}, "In3": {"Vzz_1e21_V_per_m2": 7.58, "asymmetry": 0.53, "Vzz_axis": "at 82° to its shortest bond (to Se)", "isotope": "115In", "quadrupole_coupling_size_MHz": 141, "highest_NQR_line_MHz": 23.0}, "Se1": {"Vzz_1e21_V_per_m2": -19.3, "asymmetry": 0.48}, "Se2": {"Vzz_1e21_V_per_m2": -19.4, "asymmetry": 0.58}, "Se3": {"Vzz_1e21_V_per_m2": -21.9, "asymmetry": 0.46}, "Se4": {"Vzz_1e21_V_per_m2": -14.6, "asymmetry": 0.15}, "Se5": {"Vzz_1e21_V_per_m2": -11.4, "asymmetry": 0.13}}}, "structure": {"cell": {"a": 5.833, "b": 7.163, "c": 7.208, "alpha": 80.8, "beta": 66.04, "gamma": 66.03}, "sites": [["Ag", "1a", 0, 0, 0], ["In", "1a", 0.3984, 0.7922, 0.3633], ["In", "1a", 0.5587, 0.1981, 0.5701], ["In", "1a", 0.7773, 0.5779, 0.789], ["Se", "1a", 0.1489, 0.3124, 0.9047], ["Se", "1a", 0.324, 0.6545, 0.0926], ["Se", "1a", 0.4916, 0.1216, 0.2652], ["Se", "1a", 0.7741, 0.4806, 0.4541], ["Se", "1a", 0.9285, 0.8963, 0.6819]], "relaxed_in": "r²SCAN+rVV10", "starting_structure": "a guess, made by putting other elements into another crystal's structure, and relaxing or resizing it with learned potentials"}, "ground_state": {"method": "r²SCAN+rVV10", "program": "dft", "energy_above_hull_meV_per_atom": 1, "magnetic_order": "none"}, "notes_on_the_results": {"notes": ["By Löwdin's projections, In1's p orbital along the axis of Vzz holds 0.55 electrons, and the two across it 0.52 each on average; In2's p orbital along the axis of Vzz holds 0.56 electrons, and the two across it 0.51 each on average; In3's p orbital along the axis of Vzz holds 0.50 electrons, and the two across it 0.54 each on average. These counts move charge from anions to cations, so they compare only between sites with like neighbours, and to about 0.03 electron. In our tests an imbalance of under 0.2 electron followed the gradient poorly.", "Where the asymmetry is near 1, Vzz's sign and axis say little."]}, "run_times": {"this_property": ["r²SCAN+rVV10 single point with electric field gradients (9 atoms, 210 k-points): 21 s on 16 vCPUs (AMD EPYC).", "r²SCAN+rVV10 single point (9 atoms, 210 k-points): 32 s on 16 vCPUs (AMD EPYC).", "Together these used 14 vCPU-minutes."]}}